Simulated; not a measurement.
{"formula": "SrCaPd2Zn", "space_group": "Imm2", "property": "relaxed structure and formation energy", "method": {"name": "r²SCAN", "program": "dft", "known_error": "On alloys and other crystals with few anions or none in our tests, it missed measured formation enthalpies by 0.05 eV per atom and volumes by 1.5% on average. Its competing phases and elements may have used one too. Put on one zero, their energies agreed within 0.13 meV per atom in nine of ten, but about one magnetic run in fifty ended in another state."}, "notes": ["A learned potential took the relaxation's first steps, and DFT finished it. No distortion of lower symmetry was looked for, except any that an order of spins or orbitals brings, so the crystal may be unstable against one.", "The hull is built from a list of measured and predicted phases of these elements, in the same method. Most of those were relaxed by a learned potential and then loosely by DFT, which in a few left the potential's cell as it was.", "In our tests the cohesive energies of 22 transition metals missed by 0.4 eV per atom on average, and a compound carries its elements' errors in proportion.", "The states at the Fermi level are averaged over about 0.1 eV.", "Our list of phases has no other structure of this formula, so none was compared."], "structure": {"cell": {"a": 4.316, "b": 5.781, "c": 9.06}, "sites": [["Sr", "2a", 0, 0, 0], ["Ca", "2a", 0, 0, 0.3932], ["Pd", "4d", 0, 0.2513, 0.6985], ["Zn", "2b", 0, 0.5, 0.1973]], "relaxed_in": "r²SCAN", "before_relaxation": {"source": "a calculated one from the Open Quantum Materials Database", "space_group": "Imm2", "cell": {"a": 4.352, "b": 5.837, "c": 9.097}, "sites": [["Sr", "2a", 0, 0, 0], ["Ca", "2a", 0, 0, 0.3961], ["Pd", "4d", 0, 0.2542, 0.6993], ["Zn", "2b", 0, 0.5, 0.1973]]}}, "values": {"formation_energy_eV_per_atom": -0.646, "energy_above_hull_meV_per_atom": 8, "cohesive_energy_eV_per_atom": 3.36, "band_gap_eV": 0.0, "states_at_fermi_level_per_eV_per_atom": 0.43, "unenhanced_sommerfeld_coefficient_mJ_per_K2_per_mol_of_atoms": 1.01, "density_g_per_cm3": 5.96, "volume_Å3_per_atom": 22.61, "magnetic_order": "none", "dimensions_of_bonding": 3, "is_polar": true, "nearest_neighbours_Å": {"Pd–Zn": 2.6, "Sr–Pd": 3.09, "Ca–Pd": 3.12}, "neighbours": {"Sr": "6 Pd (2 at 3.09 and 4 at 3.16 Å), 4 Zn (2 at 3.40 and 2 at 3.49 Å) and 5 Ca (1 at 3.56 and 4 at 3.73 Å)", "Ca": "6 Pd (2 at 3.12 and 4 at 3.14 Å), 4 Zn (2 at 3.39 and 2 at 3.50 Å) and 5 Sr (1 at 3.56 and 4 at 3.73 Å)", "Pd": "2 Zn at 2.60 Å (112° apart), 2 Pd at 2.88 and 2.91 Å, 3 Sr (1 at 3.09 and 2 at 3.16 Å) and 3 Ca (1 at 3.12 and 2 at 3.14 Å)", "Zn": "4 Pd at 2.60 Å, 4 Ca (2 at 3.39 and 2 at 3.50 Å) and 4 Sr (2 at 3.40 and 2 at 3.49 Å) [icosahedron]"}, "lowest_mixture_of_other_formulas": [{"formula": "Ca2Pd2Zn", "space_group": "Immm", "share_of_atoms": 0.5, "formation_energy_eV_per_atom": -0.701, "structure_is_by_analogy": true}, {"formula": "Sr2Pd2Zn", "space_group": "Immm", "share_of_atoms": 0.5, "formation_energy_eV_per_atom": -0.606, "structure_is_from": "OQMD"}], "energy_above_that_mixture_meV_per_atom": 8}, "notes_on_the_results": {"notes": ["The formation energy is relative to fcc Sr (ferromagnetic in r²SCAN, unlike the real metal; the moments lower that metal by about 8 meV per Sr atom), fcc Ca, fcc Pd (ferromagnetic in r²SCAN, unlike the real metal; the moments lower that metal by about 10 meV per Pd atom) and hcp Zn.", "No lower state came from starting with parallel spins."]}, "run_times": {"relaxation_and_ground_state": ["The learned potential PET-MAD, first guess at the structure, which DFT may not use (5 atoms): 15 s on 4 vCPUs (AMD EPYC).", "r²SCAN single point, 5 runs (5 atoms): from 10 s (96 k-points, spin-polarised) to 18 s (256 k-points, spin-polarised, light settings) on 4 vCPUs (AMD EPYC), summing to 68 s.", "r²SCAN relaxation (5 atoms, 320 k-points, 4 steps): 17 s on 4 vCPUs (AMD EPYC).", "r²SCAN relaxation (5 atoms, 864 k-points, 5 steps): 17 s on 16 vCPUs (AMD EPYC).", "r²SCAN single point with band energies (5 atoms, 480 k-points, bands at 322 k-points): 37 s on 4 vCPUs (AMD EPYC).", "Together these used 14 vCPU-minutes."]}}